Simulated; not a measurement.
{"formula": "BaSrCa2Cl8", "space_group": "P2/m", "property": "effective masses", "method": {"name": "r²SCAN+rVV10 without spin–orbit coupling or phonons, as the bare bands' conductivity masses, averaged over each edge's carriers at 300 K", "program": "The DFT code and BoltzTraP2 26.3.1", "known_error": "We have no test on bands as narrow as its holes', whose masses depend strongly on the functional, and whose real carriers often hop as small polarons, while in our tests the electrons' masses of 12 semiconductors were 8% off HSE06's."}, "notes": ["A carrier's mass is the harmonic mean over directions.", "The distance to the next band is the least at one k-point, among the states within 0.1 eV of the edge.", "Coordinates of k are in the reciprocal axes of the conventional cell.", "The remaining notes are on the crystal's structure and ground state.", "The gap of a halide in r²SCAN+rVV10 is typically 25 to 35% too narrow, by our tests."], "caution": "The crystal's structure or ground state is in some doubt; see the notes after the results.", "structure": {"cell": {"a": 6.534, "b": 8.723, "c": 6.458, "beta": 90.99}, "sites": [["Ba", "1a", 0, 0, 0], ["Sr", "1b", 0, 0.5, 0], ["Ca", "2l", 0.5, 0.2546, 0.5], ["Cl", "2m", 0.2726, 0, 0.6222], ["Cl", "2n", 0.2685, 0.5, 0.6422], ["Cl", "4o", 0.2633, 0.2626, 0.152]], "relaxed_in": "r²SCAN+rVV10", "starting_structure": "a calculated one from the Alexandria database"}, "values": {"electron_mass_mₑ": 0.67, "electron_masses_by_direction_mₑ": {"along b": 0.52, "at 17° from [101]": 0.7, "at 18° from [10−1]": 0.87}, "electron_density_of_states_mass_mₑ": 0.64, "effective_density_of_conduction_states_at_300_K_per_cm3": 1.3e+19, "conduction_bottom_at": "Γ", "distance_to_the_next_conduction_band_eV": 0.25, "hole_mass_mₑ": 5.1, "hole_masses_by_direction_mₑ": {"at 17° from the normal to the ab plane": 2.8, "along b": 8.2, "at 17° from a": 8.8}, "hole_density_of_states_mass_mₑ": 5.1, "effective_density_of_valence_states_at_300_K_per_cm3": 2.9e+20, "valence_top_at": "zone-boundary point k = (0.5, 0, 0)", "distance_to_the_next_valence_band_eV": 0.01}, "ground_state": {"method": "r²SCAN+rVV10", "program": "dft", "energy_above_hull_meV_per_atom": 77, "magnetic_order": "none"}, "notes_on_the_results": {"notes": ["The remaining notes are on the crystal's structure and ground state.", "The crystal's relaxation moved far from the starting structure."]}, "run_times": {"this_property": ["r²SCAN+rVV10 single point with band energies, 5 runs (12 atoms, 36 k-points): from 10 s (bands at 52 k-points) to 53 s (bands at 320 k-points) on 16 vCPUs (Intel Xeon), summing to 2.0 min.", "BoltzTraP2, band interpolation and Boltzmann transport (12 atoms, 9 bands, 543 irreducible k-points): 5 s on 4 vCPUs (AMD EPYC).", "Together these used 33 vCPU-minutes."]}}